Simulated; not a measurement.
{"stack_from_the_bottom_up": "Mo(110) | 2 atomic planes of Ta(110) | Mo(110)", "subject": "The electrical resistance and the adhesion of a thin crystalline layer between two conductors, as at the floor of a via in a chip's wiring.", "series": ["Conductors on both sides of 2 atomic planes of Ta(110) (what changes is the conductor, and with it the match of the lattices)", "Films of Ta(110) between two crystals of Mo(110) (what changes is the film's thickness)"], "method": {"structure": "Plane-wave PAW r²SCAN in our DFT code, at 0 K, with a smooth cutoff centred on 450 eV and no spin–orbit coupling. The slab has 48 atoms and 29 Å², with vacuum beyond it and a dipole correction. Its crystals share one plane lattice, at which each bulk was relaxed along the normal. Each lead's outer planes keep that bulk's spacing, and the upper ones move as one block. The rest was relaxed with 30 k-points in the plane and 0.2 eV of Gaussian smearing, without spin.", "search": "The learned potentials PET-MAD-XS and PET-MAD proposed forms, in 360 relaxations and short anneals. Those varied each crystal's translation and twin, and the number of each lead's atoms at its face (by whole formula units), which come from or go to its bulk. 2 of 2 independent searches ended within 0.01 J/m² of PET-MAD's lowest. r²SCAN relaxed 1 form, and the lowest that kept both leads' crystals whole is given. The faces, their terminations and orientation, and the repeat were chosen, and not searched. The interfaces were kept sharp, so mixing and reaction weren't tried.", "resistance": "Landauer transmission at zero bias between two semi-infinite perfect crystals, from plane-wave PAW DFT in our DFT code, in r²SCAN, PBEsol and LAK (the meta-GGA of Lebeda, Aschebrock and Kümmel), all on one structure. The junction's potential comes from a slab of 88 atoms, with about 15 Å or more of each crystal, k-points that span 38 Å or more, a Gaussian smearing of 0.1 eV and no search for lower electronic states. Each crystal's potential comes from a bulk run of its own. The plane waves fade out smoothly around 450 eV in r²SCAN, 300 eV in PBEsol and 570 eV in LAK. The conductance per area, G, is averaged over the electrons' energies at 300 K, with the atoms at rest, and is summed over 164 inequivalent k-points in r²SCAN, on a fixed mesh of 18×18. With G₁ and G₂ the perfect crystals' ballistic conductances, the specific resistance is 1/G − (1/G₁ + 1/G₂)/2, a formula that takes the arriving electrons' directions to be randomised. 1 fΩ m² is 10⁻¹⁵ Ω m².", "adhesion": "The work of adhesion parts two materials. A bare lead is left with a perfect, pure face, for which any atoms come from or go to its bulk, and a film stays on its other side. The stack has the same layers from both ends, so only its upper side was parted. Each half keeps the stack's plane lattice, and was shaken and relaxed by r²SCAN, with no search for reconstructions. The energies are single points with 58 k-points and 0.15 eV of smearing, extrapolated to none, each with a search for lower electronic states, which tries other magnetic orders in r²SCAN only. PBEsol and RPBE use r²SCAN's structures, scaled evenly to their own mean volume of the two leads."}, "checks_and_errors": {"resistance": "This method missed its lab check. On sharp joins of 27 pairs of elemental metals, the main method differed from the resistances measured in cold, mostly sputtered multilayers by a factor of 1.8 on average, with 16 too high, and several off by over threefold. A magnet counted by a quarter of the sum of its two spins' resistances. Without the 4 pairs that mix most in those samples the mean factor was 1.6. Where two pairs' measurements differ by over 75%, it ordered them rightly 83% of the time. Through a layer of h-BN it was many orders of magnitude under the one measurement, whose transferred sheet may not have been in clean contact. We found no usable measurement for a conducting liner, a residue or a compound's join. As a second code, SIESTA with TBtrans repeated 88 of our smaller junctions in PBEsol, on the same structures and by the same formula. Of those, 53 had a liner or residue, and 81 were drawn at random. It gave no result on 2 more. It hadn't finished 2 more. Our DFT code's whole resistance differed from SIESTA's by a median 1.9%, and by at most 17%.", "adhesion": "Works of adhesion missed our lab check, on 12 similar pairs, nearly all with Cu. Clean cells at 0 K differed from the measurements, most of which were made hot, by 99% of their size on average (10 too high).", "our_tests_of_these_stacks": "In 12 stacks, longer leads with refined k-points moved the resistance by under 4%, but by 9% through graphene. In eight, denser k-points moved the work by under 1%. Relaxing 4 Å more of each lead moved the work by up to 3%, and the resistance by up to 4% in six joins and by 5, 9 and 21% through three crystalline films. In 11 such stacks drawn at random, a search of twice the effort from another seed found a form over 0.01 J/m² lower once, by 0.08 J/m². The match matters more: Mo(001) | TiN(001) | Mo(001) had about three times the resistance and twice the adhesion with Mo[100] along TiN[110], atom for atom, as with their cube axes aligned, at 8:9 cells.", "limits": "The film has no vacancies or grain boundaries, and its atoms are at rest, so it lacks a real film's own resistivity, and its resistance needn't rise with its thickness. A real liner is often amorphous, off its formula or oxidised. A small repeat has no widely spaced misfit dislocations, and fixes the crystals' orientation and strain."}, "layers_in_r²SCAN": {"lower Mo": {"crystal": "bcc", "surface_cells": 4, "principal_strains_in_the_plane_percent": [1.6, 1.6], "strain_along_the_normal_percent": -1.4}, "Ta": {"crystal": "bcc", "surface_cells": 4, "principal_strains_in_the_plane_percent": [-3.1, -3.1], "height_from_its_lowest_atom_to_its_highest_A": 2.42, "mean_and_largest_distance_of_an_atom_from_its_crystal's_site_A": [0.0, 0.0], "least_angle_between_its_closest_rows_and_those_of_the_crystal_below_deg": 0}, "upper Mo": {"crystal": "bcc", "surface_cells": 4, "principal_strains_in_the_plane_percent": [1.6, 1.6], "strain_along_the_normal_percent": -1.4, "least_angle_between_its_closest_rows_and_those_of_the_crystal_below_deg": 0}, "atoms_added_to_the_lower_and_the_upper_lead's_perfect_face": [0, 0]}, "resistance": {"by_method": {"r²SCAN": {"specific_resistance_fOhm_m2": 0.779, "conductance_per_fOhm_m2": 0.6, "perfect_crystal's_ballistic_conductance_per_fOhm_m2": 1.13, "percent_of_channels_reflected": 46.8, "change_in_the_resistance_on_every_other_k_point_percent": -1.1}, "PBEsol": {"specific_resistance_fOhm_m2": 0.714, "conductance_per_fOhm_m2": 0.6396, "perfect_crystal's_ballistic_conductance_per_fOhm_m2": 1.18, "percent_of_channels_reflected": 45.6, "change_in_the_resistance_on_every_other_k_point_percent": -5.9}, "LAK": {"specific_resistance_fOhm_m2": 0.819, "conductance_per_fOhm_m2": 0.5736, "perfect_crystal's_ballistic_conductance_per_fOhm_m2": 1.08, "percent_of_channels_reflected": 47.0, "change_in_the_resistance_on_every_other_k_point_percent": -3.2}}, "range_across_methods_as_percent_of_their_mean": 13.6, "what_it_adds_to_a_via_of_10_by_10_nm_in_r²SCAN_ohm": 7.79}, "adhesion": {"Ta | upper Mo": {"work_of_adhesion_J_m2": {"r²SCAN": 6.01, "PBEsol": 6.14, "RPBE": 5.25}, "work_functions_of_the_parted_faces_in_r²SCAN_eV": {"lower half": 5.05, "upper half": 4.44}}}, "with_copper_for_comparison": {"Cu(111) | 2 atomic planes of Ta(110) | Cu(111)": {"specific_resistance_fOhm_m2": {"r²SCAN": 1.63, "PBEsol": 1.44, "LAK": 1.9}, "work_of_adhesion_J_m2": {"r²SCAN": 3.52, "PBEsol": 3.63, "RPBE": 2.79}}}, "bonds_and_charges_in_r²SCAN": {"lower Mo | Ta": {"spacing_of_the_two_first_layers_A": 2.27, "their_ranges_of_heights_A": [0.0, 0.0], "pairs_of_the_two_materials": {"Mo-Ta": {"shortest_A": 2.78, "within_3.48_A": {"per_nm2": 55.2, "mean_A": 2.99}}}, "atoms_at_the_interface": {"lower Mo": {"Mo": {"atoms": 4, "mean_bader_charge_e": -0.16}}, "Ta": {"Ta": {"atoms": 4, "mean_bader_charge_e": 0.17}}}}, "Ta | upper Mo": {"spacing_of_the_two_first_layers_A": 2.27, "their_ranges_of_heights_A": [0.0, 0.0], "pairs_of_the_two_materials": {"Ta-Mo": {"shortest_A": 2.78, "within_3.48_A": {"per_nm2": 55.2, "mean_A": 2.99}}}, "atoms_at_the_interface": {"Ta": {"Ta": {"atoms": 4, "mean_bader_charge_e": 0.17}}, "upper Mo": {"Mo": {"atoms": 4, "mean_bader_charge_e": -0.16}}}}, "the leads' deeper relaxed planes": {"lower Mo": {"Mo": {"atoms": 8, "mean_bader_charge_e": 0.0}}, "upper Mo": {"Mo": {"atoms": 8, "mean_bader_charge_e": 0.0}}}, "net_bader_charge_e_per_nm2": {"lower Mo": -2.3, "Ta": 4.6, "upper Mo": -2.3}}, "structure": {"about": "The relaxed slab. Its first 8 atoms and its next 8 are perfect crystal, which the lower and the upper lead continue.", "cell_A": [[5.5462, 0.0, 0.0], [-1.8488, 5.229, 0.0], [0.0, 0.0, 38.0]], "atoms_A": [["Mo", 0.0, 0.0, 8.696], ["Mo", -0.924, 2.615, 8.696], ["Mo", 2.773, 0.0, 8.696], ["Mo", 1.849, 2.615, 8.696], ["Mo", 0.924, 1.307, 6.5], ["Mo", 0.0, 3.922, 6.5], ["Mo", 3.698, 1.307, 6.5], ["Mo", 2.773, 3.922, 6.5], ["Mo", 2.774, 3.922, 28.797], ["Mo", 3.698, 1.307, 28.797], ["Mo", 0.0, 3.922, 28.797], ["Mo", 0.925, 1.307, 28.797], ["Mo", 1.849, 2.614, 30.993], ["Mo", 2.774, 0.0, 30.993], ["Mo", -0.924, 2.614, 30.993], ["Mo", 0.0, 0.0, 30.993], ["Mo", 0.924, 1.307, 15.27], ["Mo", 0.0, 3.922, 15.27], ["Mo", 3.697, 1.308, 15.27], ["Mo", 2.773, 3.922, 15.27], ["Mo", 1.849, 2.614, 13.097], ["Mo", 2.773, 0.0, 13.097], ["Mo", -0.924, 2.615, 13.097], ["Mo", 0.0, 0.0, 13.097], ["Mo", 2.773, 3.922, 10.9], ["Mo", 3.698, 1.307, 10.9], ["Mo", 0.0, 3.922, 10.9], ["Mo", 0.925, 1.307, 10.9], ["Ta", 1.849, 2.615, 17.538], ["Ta", 2.773, 0.001, 17.538], ["Ta", -0.925, 2.615, 17.538], ["Ta", 0.0, 0.001, 17.538], ["Ta", 2.773, 3.922, 19.955], ["Ta", 3.697, 1.308, 19.955], ["Ta", 0.0, 3.922, 19.955], ["Ta", 0.924, 1.308, 19.955], ["Mo", 1.848, 2.615, 22.223], ["Mo", 2.773, 0.001, 22.223], ["Mo", -0.925, 2.615, 22.223], ["Mo", 0.0, 0.001, 22.223], ["Mo", 0.924, 1.308, 24.396], ["Mo", 0.0, 3.923, 24.396], ["Mo", 3.697, 1.308, 24.396], ["Mo", 2.773, 3.923, 24.396], ["Mo", 0.0, 0.001, 26.592], ["Mo", -0.924, 2.615, 26.592], ["Mo", 2.773, 0.001, 26.592], ["Mo", 1.849, 2.615, 26.592]]}, "run_times": ["r²SCAN relaxation of a bulk crystal, in our DFT code, 2 runs (1 atoms): 4 to 5 s each on 8 vCPUs (AMD EPYC).", "r²SCAN relaxation of the bulk crystals on their common plane lattice, in our DFT code (1 atoms): 39 s on 16 vCPUs (AMD EPYC).", "search for the stack's forms with the learned potentials PET-MAD-XS and PET-MAD, 2 runs (48 atoms): 166 to 173 s each on 16 vCPUs (AMD EPYC).", "r²SCAN relaxation of the stack, in our DFT code (48 atoms): 212 s on 16 vCPUs (AMD EPYC).", "r²SCAN single point, in our DFT code, 3 runs (20 to 48 atoms): 250 to 1,391 s each on 16 vCPUs (Intel Xeon, Intel Xeon 6975P-C).", "r²SCAN relaxation of one of the parted halves, in our DFT code, 2 runs (20 to 28 atoms): 43 to 73 s each on 16 vCPUs (Intel Xeon 6975P-C).", "PBEsol relaxation of a bulk crystal, in our DFT code (1 atoms): 6 s on 8 vCPUs (AMD EPYC).", "PBEsol single point, in our DFT code, 3 runs (20 to 48 atoms): 139 to 261 s each on 16 vCPUs (AMD EPYC, Intel Xeon 6975P-C).", "RPBE relaxation of a bulk crystal, in our DFT code (1 atoms): 6 s on 8 vCPUs (AMD EPYC).", "RPBE single point, in our DFT code, 3 runs (20 to 48 atoms): 313 to 522 s each on 16 vCPUs (Intel Xeon).", "r²SCAN transmission in our DFT code (88 atoms): 47 s on one H100.", "PBEsol transmission in our DFT code (88 atoms): 32 s on one H100.", "LAK transmission in our DFT code (88 atoms): 64 s on one H100."]}